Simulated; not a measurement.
{"formula": "Ca2IrAuC", "space_group": "P4/mmm", "property": "band gap", "method": {"name": "HSE06, without phonons or spin–orbit coupling", "program": "dft", "known_error": "In our tests HSE06 closed several narrow gaps, of up to 0.3 eV, and an optical one of 0.75 eV. A zero can also be false where the real crystal has a lower symmetry."}, "structure": {"cell": {"a": 5.123, "c": 3.807}, "sites": [["Ca", "2e", 0, 0.5, 0.5], ["Ir", "1a", 0, 0, 0], ["Au", "1c", 0.5, 0.5, 0], ["C", "1b", 0, 0, 0.5]], "relaxed_in": "r²SCAN", "starting_structure": "a calculated one from the Alexandria database"}, "values": {"band_gap_eV": 0.0, "band_gap_with_spin_orbit_eV": null}, "ground_state": {"method": "r²SCAN", "program": "dft", "energy_above_hull_meV_per_atom": 47, "band_gap_eV": 0.0, "band_gap_with_spin_orbit_eV": 0.0, "magnetic_order": "none"}, "notes_on_the_results": {"notes": ["HSE06 with spin–orbit coupling wasn't run, since so plain a metal would have no gap with it either."]}, "run_times": {"this_property": ["HSE06 single point with band energies (5 atoms, 224 k-points, bands at 10 k-points): 19 s on 16 vCPUs (AMD EPYC)."]}}